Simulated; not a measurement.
{"formula": "Cu5Al2", "space_group": "Cccm", "property": "orbital make-up of the electronic states", "method": {"name": "r²SCAN, with Löwdin's projections of the states", "program": "our DFT code", "known_error": "In our tests on 61 crystals, our DFT code and VASP agreed within 0.05 eV on a centre and 1 point on a share nine times in ten, but another choice of orbitals often changes a share by 10 to 60% of itself, and typically moves a centre by 0.1 eV, or by 0.3 for an early metal's d and 0.7 for a metal's p."}, "notes": ["Our DFT code projects the states on free atoms' orbitals, made orthogonal by Löwdin's method, and our own script averages over energy, so counts and shares are approximate.", "A shell's centre is the mean energy of the middle 80% of its filled states, over all its element's atoms, and its marks are the means around their 10% and 90% points. Its count includes its share of the bonds, so a formally empty shell has one too.", "Energies are from the Fermi level, and states are counted down to −12 eV, or −17 for Al 3p. A shell may have gaps between its marks, so its centre is a mean and needn't be a level. Weight in a distant band can pull a mark far out, and the centre too.", "Densities of states are of both spins, and are converged to about 5%, except beside narrow peaks and in dips. Those at the Fermi level are averaged over about 0.1 eV, so beside a steep edge they take in its tail.", "The rest of the states lies in shells that aren't named, such as most elements' outer s, or in no orbital, as between the atoms. Most metals' empty p shells aren't projected on, so their neighbours' counts and shares take in part of that weight."], "structure": {"cell": {"a": 6.103, "b": 11.123, "c": 5.202}, "sites": [["Cu", "4a", 0, 0, 0.25], ["Cu", "8h", 0, 0.2298, 0.25], ["Cu", "8l", 0.2179, 0.3783, 0], ["Al", "8l", 0.1933, 0.6036, 0]], "relaxed_in": "r²SCAN", "starting_structure": "a calculated one from the Alexandria database"}, "values": {"filled_shells": {"Cu 3d": {"electrons_per_atom": 9.7, "centre_eV": -3.51, "lower_mark_eV": -4.9, "upper_mark_eV": -2.3}, "Al 3p": {"electrons_per_atom": 2.6, "centre_eV": -3.84, "lower_mark_eV": -7.7, "upper_mark_eV": -0.6}}, "states_at_the_fermi_level_per_eV_per_atom": 0.3, "mean_states_per_eV_per_atom_in_ranges_from_the_fermi_level": {"−1.5 to 0 eV": 0.35, "−0.3 to 0 eV": 0.31, "0 to 0.3 eV": 0.29, "0 to 1.5 eV": 0.25}, "shares_at_the_fermi_level_percent": {"Al 3p": 41, "Cu 3d": 23, "the rest": 35}, "states_at_the_fermi_level_per_eV_per_atom_of_its_element": {"Cu 3d": 0.097, "Al 3p": 0.43}}, "ground_state": {"method": "r²SCAN", "program": "our DFT code", "energy_above_hull_meV_per_atom": 71, "magnetic_order": "none"}, "notes_on_the_results": {"notes": ["Within 1.5 eV of the Fermi level the density of states, per eV and atom and averaged over about 0.1 eV, is highest (0.45) at the lower end of that range. Within 1.5 eV of the Fermi level it is lowest (0.17) at the upper end of that range.", "The remaining notes are on the crystal's structure and ground state.", "The crystal's relaxation began in space group C2/c with 14 atoms in the primitive cell, and ended within 0.03 Å of the higher symmetry of space group Cccm."]}, "run_times": {"this_property": ["Our DFT code, r²SCAN single point with density of states (14 atoms, 7×7×7 k-mesh, 1,872-point k-mesh for the density of states): 28 s on 16 vCPUs (AMD EPYC)."]}}